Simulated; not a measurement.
{"formula": "I", "space_group": "Cmce", "property": "an insulator's gap by GW with its levels iterated, and r²SCAN's screening held", "method": {"name": "evGW₀, starting from the crystal as relaxed in r²SCAN+rVV10", "program": "VASP 6.6.1; our DFT code", "as_run": ["evGW₀, by VASP on top of our DFT code's G₀W₀, on the structure that r²SCAN+rVV10 relaxed in our DFT code, without spin–orbit coupling or phonons. The levels in G are iterated, while the orbitals and the screening stay r²SCAN's."], "by_quantity": ["band gap, least direct gap: evGW₀"], "in_general": "The quasiparticle levels are put back into the Green's function until they reproduce themselves, while the orbitals and the screening stay r²SCAN's. That suits s and p semiconductors, and fails where r²SCAN's bands are poor. Spin–orbit coupling and phonons are left out. On nine simple solids it missed measured gaps, with phonons' effect removed, by 0.1 eV on average and 0.4 at worst. Our DFT code calculates the first step and VASP the further cycles. Our own scripts extrapolate the first step in plane waves and k-points, add the cycles' change, and interpolate onto denser bands."}, "notes": ["evGW₀, by VASP on top of our DFT code's G₀W₀, on the structure that r²SCAN+rVV10 relaxed in our DFT code, without spin–orbit coupling or phonons. The levels in G are iterated, while the orbitals and the screening stay r²SCAN's.", "Spin–orbit coupling on I can narrow the gap by tenths of an eV or more where its p or d states form a band edge, above all a degenerate one."], "structure": {"cell": {"a": 7.337, "b": 4.545, "c": 9.757}, "sites": [["I", "8f", 0, 0.1622, 0.1207]], "relaxed_in": "r²SCAN+rVV10", "starting_structure": "a measured one from the Crystallography Open Database"}, "values": {"band_gap_by_evGW₀_in_eV": 2.08, "least_direct_gap_by_evGW₀_in_eV": 2.38}, "notes_on_the_results": {"notes": ["Band gap by evGW₀: 2.08 eV, indirect, from a point near k = (0.35, 0.48, 0.47) to a point near k = (1, 0.11, 0). The least direct gap is 2.38 eV, at a point near k = (0, 0.11, 0). In r²SCAN+rVV10 the valence-band top lies elsewhere, at Γ. Here k is in the reciprocal axes of the conventional cell.", "Between the two edge states r²SCAN gives a gap of 1.16 eV, one step of GW from it gives 1.93 and evGW₀ gives 2.08.", "One step keeps only the share Z of the correction, 0.73 at the top and 0.73 at the bottom, and iterating the levels restores part of the rest.", "Convergence: the first step is our DFT code's, extrapolated in its k-mesh and basis, with a remainder that is fitted to higher cutoffs in small cells. What the cycles add to it is VASP's, on 32 k-points with the screening cut off at 100 eV. The numerical error is about ±0.13 eV, its largest part from the first step's extrapolations."], "on_the_method": {"caveats": ["The numerical error is about ±0.13 eV, its largest part from the first step's extrapolations."], "uncertainty_of_the_calculation": {"band gap": "0.13 eV"}}}, "run_times": {"this_calculation": ["Our DFT code, G₀W₀@r²SCAN quasiparticle energies with their ground state, 2 runs (4 atoms, 403 bands, 100 eV screening cutoff): 8.2 min (72 k-points) and 9.0 min (108 k-points) on 16 vCPUs (AMD EPYC).", "Our DFT code, G₀W₀@r²SCAN quasiparticle energies with their ground state, 4 runs (4 atoms, 4 k-points): from 16 s (403 bands, 100 eV screening cutoff) to 7.1 min (1,583 bands, 260 eV screening cutoff) on 4 vCPUs (Intel Xeon), summing to 9.3 min.", "Our DFT code, r²SCAN+rVV10 single point with band energies, 2 runs (4 atoms, 60 k-points): 7 s (bands at 33 k-points) and 14 s (bands at 4 k-points) on 4 vCPUs (AMD EPYC)."]}}